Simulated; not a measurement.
{"molecule": "SiH4", "what": "The cross section and rate for the ionisation of silane by electrons, with its polarisability, in the gas", "formula": "H4Si", "about": "Each species is calculated as one molecule in vacuum, in its lowest form found. Molecules are chosen to fill series, and some have never been made.", "series": ["The ions of silanes, in the gas", "The ions of MH4, in the gas", "The ions of SiH3X, in the gas", "The ions of SiX4, in the gas", "The ions of SiHₙ, in the gas", "The ions of SiH₄₋ₙMeₙ, in the gas", "The ions of SiH₄₋ₙEtₙ, in the gas", "The ions of SiH₄₋ₙ(iPr)ₙ, in the gas", "The ions of SiH₄₋ₙ(CF3)ₙ, in the gas", "The ions of SiH₄₋ₙ(vinyl)ₙ, in the gas", "The ions of SiH₄₋ₙ(SiH3)ₙ, in the gas", "The ions of SiH₄₋ₙFₙ, in the gas", "The ions of SiH₄₋ₙClₙ, in the gas", "The ions of SiH₄₋ₙBrₙ, in the gas", "The ions of SiH₄₋ₙIₙ, in the gas", "The ions of SiH₄₋ₙ(NCO)ₙ, in the gas", "The ions of SiH₄₋ₙ(NH2)ₙ, in the gas", "The ions of SiH₄₋ₙ(NHtBu)ₙ, in the gas", "The ions of SiH₄₋ₙ(NMe2)ₙ, in the gas", "The ions of SiH₄₋ₙ(NEt2)ₙ, in the gas", "The ions of SiH₄₋ₙ(OH)ₙ, in the gas", "The ions of SiH₄₋ₙ(OMe)ₙ, in the gas", "The ions of SiH₄₋ₙ(OEt)ₙ, in the gas", "The ions of SiH₄₋ₙ(SH)ₙ, in the gas"], "method": {"structure": "The lowest form found of the neutral, a singlet, from starts that the learned potential OrbMol-v2 proposed. It was relaxed in ωB97X-D3(BJ), in PySCF.", "cross_section": "The binary-encounter-Bethe (BEB) model of Kim and Rudd (Phys. Rev. A 50, 3954), a formula with no fitted constant, on the binding and kinetic energies of Hartree–Fock orbitals from PySCF 2.15.1. Those are in def2-TZVP. The level with the largest share (98%) of the orbital that ωB97X-D3(BJ)'s ion lacks is moved to ωB97M-V's vertical ionisation energy, as is any that lies above that, and the others keep Hartree–Fock's energies, which are often too deep. The rates depend strongly on those levels, so they're rougher than the peak. It's the total over all the ions that a collision gives, but leaves out excitation followed by autoionisation. Orbitals of like energies are listed together. Atoms beyond Ne have that basis uncontracted, and SBKJC core potentials, after Huo and Kim (Chem. Phys. Lett. 319, 576). Ionisation from those cores is left out.", "on_G₀W₀'s_levels": "The same sum, on ωB97X-D3(BJ)'s orbitals in that basis, with their binding energies from PySCF's G₀W₀ (density-fitted, by analytic continuation), and with no level moved. Each estimates a band of the photoelectron spectrum, without spin–orbit coupling, though beyond about 20 eV a real band often breaks up into satellites. Levels that DFT puts deeper than 40 eV only keep DFT's energies, and are marked so. A level's make-up is Löwdin's, in the free atoms' orbitals.", "dipole_and_polarisability": "ωB97M-V without its VV10 term, in PySCF, with all electrons in x2c-TZVPPall and diffuse functions. The polarisability is the electronic part alone, from the dipole in small static fields."}, "checks_against_measurements": ["On 13 measured peak cross sections of main-group molecules (etchants, CO2 and halides of Si, Ga, Ge and Sn), BEB on Hartree–Fock's levels is off by a mean of 1.54 Å² (20.6%), and it misses the limits that were set beforehand (20% in values, 50% in their differences, and 85% of those with the right sign). Its mean signed error is -9.8%, and its largest is 3.71 Å². Its differences between related molecules are 38% off, and 10 of the 11 that are clearly not zero have the right sign. On those 13, BEB on G₀W₀'s levels is off by 22.7%, and misses the limits too. On 7 more (alcohols, oxides of nitrogen and C2H2), which are too few to judge, the two are off by 12.5% and 20.6%, or 16.1% and 19.5% with a rough value for SiMe4.", "The rates, and the cross sections away from the peak, aren't checked.", "On 240 measured photoelectron bands up to 20 eV, of 50 small closed-shell molecules with no metal (matched in order), G₀W₀ is off by a mean of 0.24 eV (1.6%) and at most 1.0 eV, which passes the limit of 3% that was set beforehand. On 58 measured first bands of closed shells, many with heavy atoms, G₀W₀ is off by a mean of 0.15 eV (1.3%) and at most 0.5 eV, which passes the limit of 3% that was set beforehand. Radicals' aren't checked.", "On 16 measured polarisabilities (of hydrides, halides, three metallocenes and OsO4), ωB97M-V is off by a mean of 0.31 Å³ (3.6%), which passes the limit of 6% that was set beforehand, as do its trends. Its mean signed error is -2.2%, and its largest is 0.93 Å³. Its differences between related molecules are 11% off, and 23 of the 23 that are clearly not zero have the right sign."], "vertical_ionisation_energy_eV": {"ωB97M-V": 12.59, "PBE0-D3(BJ)": 12.42, "r²SCAN-D4": 12.29, "B2GP-PLYP-D3(BJ)": 12.68, "CCSD(T)": 12.81}, "Hartree–Fock_orbitals_[binding_eV,kinetic_eV,electrons]": [[13.2, 14.5, 6, "moved to the ionisation energy"], [19.9, 8.7, 2]], "BEB_cross_section_Å²": {"15 eV": 0.789, "20 eV": 2.19, "30 eV": 4.03, "50 eV": 5.11, "70 eV": 5.12, "100 eV": 4.73, "200 eV": 3.47, "500 eV": 1.91, "1000 eV": 1.13}, "its_peak": {"eV": 60, "Å²": 5.17}, "BEB_rate_coefficient_for_Maxwellian_electrons_m³_per_s": {"kT = 2 eV": {"value": 9.1e-17, "with_the_methods'_highest_and_lowest_ionisation_energies": [7.9e-17, 1.1e-16]}, "kT = 3 eV": {"value": 9.7e-16, "with_the_methods'_highest_and_lowest_ionisation_energies": [8.7e-16, 1.1e-15]}, "kT = 5 eV": {"value": 7.3e-15, "with_the_methods'_highest_and_lowest_ionisation_energies": [6.8e-15, 8e-15]}, "kT = 10 eV": {"value": 3.9e-14, "with_the_methods'_highest_and_lowest_ionisation_energies": [3.7e-14, 4.2e-14]}}, "on_G₀W₀'s_levels": {"G₀W₀_levels_[binding_eV,kinetic_eV,electrons,make-up]": [[12.9, 14.5, 6, "59% H 1s, 37% Si 3p"], [18.6, 8.7, 2, "50% Si 3s, 48% H 1s"]], "BEB_cross_section_Å²": {"15 eV": 0.628, "20 eV": 2.03, "30 eV": 3.88, "50 eV": 4.98, "70 eV": 5.01, "100 eV": 4.64, "200 eV": 3.41, "500 eV": 1.88, "1000 eV": 1.11}, "its_peak": {"eV": 60, "Å²": 5.05}, "BEB_rate_coefficient_for_Maxwellian_electrons_m³_per_s": {"kT = 2 eV": 7.3e-17, "kT = 3 eV": 8.3e-16, "kT = 5 eV": 6.6e-15, "kT = 10 eV": 3.7e-14}, "agreement": "Its first level, at 12.93 eV, is 3% above ωB97M-V's vertical ionisation energy without its spin–orbit shift. Its peak is 2% below that on Hartree–Fock's levels, and its rate at kT = 3 eV is 14% below theirs."}, "in_ωB97M-V": {"dipole_moment_D": 0.0, "mean_polarisability_Å³": 4.61}, "atoms_in_ωB97X-D3(BJ)_Å": "Si 0.000 0.000 0.000; H -0.189 -1.050 -1.029; H -1.315 0.582 0.359; H 0.622 -0.596 1.206; H 0.882 1.064 -0.536", "run_times": ["ωB97X-D3(BJ) relaxations of a neutral species, with its vibrations, and its single points in four functionals and with spin–orbit coupling, and its ions at that structure, its Hartree–Fock orbitals and its dipole in small fields, in PySCF (5 atoms): 35 s on 4 vCPUs (Intel Xeon).", "ωB97X-D3(BJ) single points of a neutral and its cation, with the neutral's Hartree–Fock orbitals and G0W0 levels, in PySCF (5 atoms): 7 s on 4 vCPUs (AMD EPYC)."]}